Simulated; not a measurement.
{"formula": "CdNpTiO6", "space_group": "P-31c", "property": "orbital make-up of the electronic states", "method": {"name": "r²SCAN+U (U = 1 eV on Np and 1.4 eV on Ti), with Löwdin's projections of the states", "program": "dft", "known_error": "We haven't tested it with a U on an f shell, and without a U another choice of orbitals often changes a share by 10 to 60% of itself, and typically moves a centre by 0.1 eV, or by 0.3 for an early metal's d and 0.7 for a metal's p."}, "notes": ["The DFT code projects the states on free atoms' orbitals, made orthogonal by Löwdin's method, and our own script averages over energy, so counts and shares are approximate.", "A shell's centre is the mean energy of the middle 80% of its filled states, over all its element's atoms, and its marks are the means around their 10% and 90% points. Its count includes its share of the bonds, so a formally empty shell has one too.", "What a shell has below the lowest energy that is counted, as in the 2s bands of N, O and F, is left out, so its count can be short.", "In our tests against measurement (in arXiv:1505.05245 and arXiv:2007.11150), r²SCAN put the d states of Zn and Cd 1.6 to 3.2 eV too high.", "Energies are from the valence-band top, and states are counted down to −12 eV, or −17 for Cd 4d. A shell may have gaps between its marks, so its centre is a mean and needn't be a level. Weight in a distant band can pull a mark far out, and the centre too.", "The U lowers the filled states of the shell that it acts on and raises the empty ones, so these figures depend on its size.", "In reality the 5f states of Np are much changed by spin–orbit coupling and by correlation, which are left out, so their figures are only a rough guide.", "The shares of the highest filled and the lowest empty state are means over any states that are degenerate with them. Those within 0.3 eV can differ, since a flatter band nearby can outweigh that state.", "The rest of the states lies in shells that aren't named, such as most elements' outer s, or in no orbital, as between the atoms. Most metals' empty p shells aren't projected on, so their neighbours' counts and shares take in part of that weight.", "The d shell of Np is wide enough to take in part of the neighbours' states, so its weight in the filled states can be too high.", "The remaining notes are on the crystal's structure and ground state.", "The ground state's moments on neptunium are the spins alone, without the orbital moments that spin–orbit coupling brings. The real moments on neptunium, and their order, may be quite different, or they may vanish.", "r²SCAN+U can choose the wrong magnetic order, or give one to a crystal that really has none."], "caution": "The crystal's structure or ground state is in some doubt; see the notes after the results.", "values": {"filled_shells": {"Cd 4d": {"electrons_per_atom": 9.9, "centre_eV": -6.35, "lower_mark_eV": -6.6, "upper_mark_eV": -5.0}, "Np 6d": {"electrons_per_atom": 1.6, "centre_eV": -3.51, "lower_mark_eV": -4.9, "upper_mark_eV": -1.8}, "Np 5f": {"electrons_per_atom": 3.5, "centre_eV": -1.45, "lower_mark_eV": -3.2, "upper_mark_eV": -0.2}, "Ti 3d": {"electrons_per_atom": 1.9, "centre_eV": -2.97, "lower_mark_eV": -4.3, "upper_mark_eV": -1.2}, "O 2p": {"electrons_per_atom": 4.7, "centre_eV": -2.33, "lower_mark_eV": -4.2, "upper_mark_eV": -0.7}}, "shares_within_0.3_eV_of_the_valence_band_top_percent": {"O 2p": 48, "Np 5f": 47, "Ti 3d": 1, "Cd 4d": 1, "the rest": 3}, "shares_within_0.3_eV_of_the_conduction_band_bottom_percent": {"Np 5f": 71, "Ti 3d": 16, "O 2p": 10, "the rest": 3}, "shares_of_the_highest_filled_state_percent": {"O 2p": 66, "Np 5f": 32, "the rest": 3}, "shares_of_the_lowest_empty_state_percent": {"Np 5f": 79, "Ti 3d": 9, "O 2p": 3, "the rest": 10}, "other_spins_edge_below_the_valence_band_top_eV": 0.1, "other_spins_edge_above_the_conduction_band_bottom_eV": 0.15, "top_and_bottom_have_opposite_spins": false}, "structure": {"cell": {"a": 5.378, "c": 9.377}, "sites": [["Cd", "2b", 0, 0, 0], ["Np", "2c", "1/3", "2/3", 0.25], ["Ti", "2d", "2/3", "1/3", 0.25], ["O", "12i", 0.0127, 0.3677, 0.6385]], "relaxed_in": "r²SCAN+U (U = 1 eV on Np and 1.4 eV on Ti)", "starting_structure": "a calculated one from the Alexandria database"}, "ground_state": {"method": "r²SCAN+U", "program": "dft", "energy_above_hull_meV_per_atom": 40, "magnetic_order": "ferromagnetic", "kind_of_order_is_decided_in_this_method": false}, "notes_on_the_results": {"notes": ["The remaining notes are on the crystal's structure and ground state.", "The magnetic order is undecided, since the lowest states are too close to rank with confidence.", "The gap depends on the order: in r²SCAN+U and on the same k-points, another state, with opposed spins and no net moment, has a gap that is 0.12 eV wider.", "The electrons with a U may settle in several states, and this is the lowest that a search found in this cell."]}, "run_times": {"this_property": ["r²SCAN+U single point with density of states (18 atoms, 108 k-points, 864-point k-mesh for the density of states, spin-polarised): 20 s on 16 vCPUs (AMD EPYC)."]}}